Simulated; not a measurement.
{"formula": "K3(SeO4)F", "space_group": "I4/mcm", "property": "point defect", "of": {"defect": "interstitial O"}, "method": {"name": "r²SCAN supercell at one k-point, searched from several starting structures in PBEsol, corrected for its size, and set against HSE06's band edges", "program": "VASP 6.6.1, with our DFT code for the band edges and the permittivity, and pydefect 0.10.1 for the correction"}, "notes": ["Charges from +2 to −2 were calculated, in a supercell of 72 atoms whose images lie 10.3 Å apart. There, at one mean-value k-point, away from Γ, VASP relaxed 23 defect structures with PBEsol, and then, with r²SCAN, the best at each charge that the defect held. A relaxation stops, often at its first step in the second functional, once it is predicted to gain under 4 meV more in the first or 8 meV in the second, and that gain is counted. One that runs out of steps may have up to 50 meV left. The size correction (after Kumagai and Oba) uses a static permittivity of 6.5 to 8.8 by axis.", "The remaining notes are on the crystal's structure and ground state.", "The gap in r²SCAN is typically 20 to 30% too narrow, by our tests."], "caution": "Some of these results are doubtful; see the notes after them.", "structure": {"cell": {"a": 7.282, "c": 11.429}, "sites": [["K", "4a", 0, 0, 0.25], ["K", "8h", 0.1875, 0.6875, 0], ["Se", "4b", 0, 0.5, 0.25], ["O", "16l", 0.1286, 0.6286, 0.3356], ["F", "4c", 0, 0, 0]], "relaxed_in": "r²SCAN", "starting_structure": "a calculated one from the Materials Project"}, "values": {"host_band_gap_eV": 6.21, "stable_charges": [1, 0, -1, -2], "transition_levels": [{"charges": "+1/0", "above_valence_band_eV": 1.59, "below_conduction_band_eV": 4.62}, {"charges": "0/-1", "above_valence_band_eV": 3.75, "below_conduction_band_eV": 2.46}, {"charges": "-1/-2", "above_valence_band_eV": 5.04, "below_conduction_band_eV": 1.18}], "formation_energy_with_fermi_level_at_valence_band_top_eV": {"+2": 1.6, "+1": 1.59, "0": 3.19, "-1": 6.94, "-2": 11.97}, "formation_energy_with_fermi_level_in_mid_gap_eV": 3.19, "growth_for_these_energies": {"favours_the_defect": "most", "chemical_potentials_from_elements_at_0_K_eV": {"O": -1.1}, "in_equilibrium_with": ["O₂ gas at 1000 K and 1 bar"]}, "opposite_growth": {"chemical_potentials_from_elements_at_0_K_eV": {"O": -1.22}, "in_equilibrium_with": ["solid KF from the Materials Project", "solid K₂SeO₃ (structure by analogy)"], "adds_to_formation_energy_eV": 0.12}, "unpaired_electrons": {"+1": 1, "0": 0, "-1": 1, "-2": 0}, "capture_of_a_carrier": {"charge_before": -1, "captures": "hole", "zero_phonon_line_eV": 3.75, "relaxation_energy_eV": 2.52, "mean_phonon_energy_meV": null, "huang_rhys_factor": null, "classical_barrier_to_nonradiative_capture_eV": null, "emission_peak_if_radiative_eV": 1.22, "emission_width_at_300_K_eV": 0.88}}, "ground_state": {"method": "r²SCAN", "program": "our DFT code", "energy_above_hull_meV_per_atom": 0, "magnetic_order": "none"}, "notes_on_the_results": {"notes": ["Aligned by the mean electrostatic potential, HSE06's valence-band top lies 0.85 eV below r²SCAN's, and its conduction-band bottom 0.42 eV above r²SCAN's, whose gap is 4.94 eV with the supercell's settings. Unless it is said below, a deep level stays put while those edges move, so its depth changes by that edge's shift.", "At a charge of −2, it has 1 Se at 1.74 Å and 2 K at 2.37 to 2.57 Å, and one O atom has moved 0.8 Å away from it. At a charge of −1, with one unpaired electron and 87% of the atoms' spin on two O, it has 1 Se at 1.77 Å, 1 O at 2.13 Å and 2 K at 2.53 to 2.57 Å, and one O atom has moved 1.0 Å away from it. At a charge of 0, it has 1 O at 1.47 Å. At a charge of +1, with one unpaired electron and 59% of the atoms' spin on one O, it has 1 O at 1.32 Å.", "At a charge of +2 it or the atoms near it can rearrange, but the best such structure that was found misses being stable by 0.01 eV where it comes nearest: it has 1 O at 1.33 Å.", "From its element at 0 K, whatever else that would form, it costs 1.10 eV less.", "At a charge of −1 the defect can capture a hole from the valence-band top, which frees 3.75 eV. The atoms then rearrange, by 18.8 amu^½ Å in mass-weighted distance, and give 2.52 eV to phonons, so the emission peaks at 1.22 eV. Of that relaxation, 0.50 eV is the correction for the cell's size, mostly for the ions' polarisation beyond it. The motion and its forces are only those within the cell. An atom moves by 1.5 Å or more, so that distance is too long if a like site lies nearer. By the forces that set off that motion, the phonons' mean energy is 24 meV, and so the Huang–Rhys factor is 106. That makes the band 0.58 eV wide at half its height in the cold, and 0.88 eV at 300 K. The two states' parabolas cross 0.15 eV up, which is the classical barrier to capture without light. Any error in HSE06's gap passes into these energies. One pair of parabolas doesn't describe so long a move, so the phonons' energy, the Huang–Rhys factor and the barrier can't be trusted. The hole is taken from its band's edge, though by this method it first traps itself in this crystal, by 1.02 eV, which would lower the zero-phonon line by as much. In our tests in GaN, this method's emission peaks were 0.15 to 0.9 eV too low.", "F₂ and O₂ are taken as no richer than at 1000 K and 1 bar, and all else is at 0 K. With the Fermi level less than 0.22 eV below the conduction-band bottom its energy is below zero, so it would form until it had pushed the Fermi level back.", "By this method, the last electron at a charge of −2 is bound hardly more deeply, if at all, than one that traps itself in the perfect crystal, which gains 1.47 eV with its self-interaction avoided. So it may belong or pass to the host, and that charge may not be stable. Each charge's spin was chosen at a k-point that splits degenerate levels, and in PBEsol unless another came close there, so a higher one may be the true one. Only its likeliest places were calculated, so a lower one may have been missed. Only the nearest neighbours are listed, so longer bonds may be left out. HSE06 often makes so wide a gap too narrow, by a few tenths of an eV or, in the widest, by over 2 eV, so levels may lie further from one edge or both than is given, and one just inside the true gap may be missed. The edges' error also passes into the formation energies of charged states, and of those with a shallow or localised carrier."], "on_the_method": {"known_error": "This sort of defect wasn't checked systematically, but donors' levels deeper than 0.1 eV were 0.4 eV from measured ones on average, and anion vacancies' 0.6 eV; formation energies were 0.5 eV off for Schottky and Frenkel pairs, nearly all in halides, and a like calculation of neutral oxygen vacancies was 0.8 eV off."}}, "run_times": {"this_property": ["Our DFT code, r²SCAN single point (18 atoms, 32 k-points): 11 s on 4 vCPUs (Intel Xeon).", "Our DFT code, HSE06 single point (18 atoms, 16 k-points): 21 s on 16 vCPUs (Intel Xeon).", "Our DFT code, r²SCAN single point with band energies (18 atoms, 75 k-points, bands at 4 k-points): 14 s on 4 vCPUs (Intel Xeon).", "Our DFT code, r²SCAN DFPT Γ-point phonons, permittivity and Born charges with their ground state (18 atoms, 32 k-points, further k-points of its own for the field's response): 17 s on 16 vCPUs (AMD EPYC).", "pydefect, finite-size charge corrections, 20 runs: 2 to 4 s each on 4 vCPUs, summing to 52 s.", "Its runs, timed or not, include those on the perfect crystal, and any on an element, but not those behind its hull of competing phases."]}}